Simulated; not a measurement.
{"subject": "Diffusion of one Mo adatom on Ir(100)", "series": ["Adatoms on Ir(100), in which the adatom changes", "Mo adatoms on metals' fcc (100) faces, in which the substrate's metal changes"], "substrate": "The cell has Ir₈₀ and one adatom, in 10.84 × 10.84 Å at 90°, and is 23.2 Å high. It was cut from the fcc crystal (a = 3.834 Å in r²SCAN+rVV10), with close-packed rows along x, and its lowest 32 atoms are held. The clean slab was relaxed in each semilocal method, also from one random shake, which found nothing lower by over 0.02 eV. No other reconstruction was tried, whatever the real face does.", "method": {"r²SCAN+rVV10": "Plane-wave PAW in the DFT code, with a cutoff of 570 eV (the middle of a smooth one), 3 × 3 k-points centred on Γ, Gaussian smearing of 0.15 eV extrapolated to zero, and a dipole correction. Spin is collinear, with a free moment. Each site and saddle is converged to 0.03 eV/Å on DFT's own forces, and each saddle's DFT curvature along its path is negative or nearly zero, unless a doubt says otherwise. Forces had an SCF tolerance of 1e-6 eV an atom, which is looser than the default. Each energy had the default, and the program's search for lower electronic states.", "PBEsol": "Converged in the same way at its own lattice constant (-0.1%), with a cutoff of 420 eV. Its points began at r²SCAN+rVV10's, and it had no search of its own for other sites or paths.", "RPBE": "Converged in the same way at its own lattice constant (+1.4%), with a cutoff of 420 eV. Its points began at r²SCAN+rVV10's, and it had no search of its own for other sites or paths.", "search": "The learned potential PET-MAD-S v1.6.0 and then PET-OMAD-S v1.0.0, corrected to this case's 25 r²SCAN+rVV10 points, proposed the structures. From 5 unlike places it found 1 site and traced 1 path between sites, and 2 exchanges with one surface atom, of which DFT followed the lowest if it came within about 0.6 eV of the hops. Every energy here is DFT's, but which sites a saddle joins, and the stability of each point in other directions, rest on that corrected potential.", "left_out": "The energies have no zero-point or thermal part, and no spin–orbit coupling. The cell is neutral, and the surface has no defects but those named."}, "known_errors": ["Against 87 measured barriers on flat faces, mostly of metals, r²SCAN+rVV10's median error is 26% (0.08 eV), more often too high than too low, which misses our mark of 20%. Between cases that share an adatom or a substrate and differ by over 0.1 eV, it has the right order in 169 of 186 pairs, with a mean error of 47% of the mean difference. The measurements have errors too, and those of different laboratories sometimes differ severalfold. On the 67 that all three have, the median errors are 25% in r²SCAN+rVV10, 26% in PBEsol and 19% in RPBE.", "Against 26 measured adsorption energies of metal atoms, nearly all on metals, r²SCAN+rVV10's median error is 26% (0.53 eV; always guessing the measured median gives 15%), and it binds too strongly in 21. That misses our mark of 10%.", "A harder search from other starts, begun on another potential, was made for 24 random cases of this sort. It changed none of 31 barriers by over 0.03 eV, and 2 more had a value in only one of the searches. Rearranged structures are only met by chance, and it met one over 0.1 eV below the usual search's lowest in 1 of those cases. In one its lowest site was 1.6 eV (20%) higher.", "In 15 random cases on flat metals, two more layers with a finer k-mesh and more vacuum changed barriers by a mean of 0.01 eV (2% of their mean size) and at most 0.03 eV, and adsorption energies by a mean of 0.04 eV (1% or less of their mean size) and at most 0.14 eV. In 1 case the larger cell gave no barrier. In one more the two cells' lowest sites were unlike structures, 2.8 eV apart.", "In 11 random cases on flat metals, a wider cell changed barriers by a mean of 0.01 eV (3% of their mean size) and at most 0.07 eV, and adsorption energies by a mean of 0.04 eV (1% of their mean size) and at most 0.11 eV. In one more the two cells' lowest sites were unlike structures, 1.1 eV apart."], "meanings": "An adsorption energy is from the clean slab and the free atom, and is negative where the atom binds. A barrier for hopping is the highest saddle on the lowest route that was found from the adatom's lowest site to a copy of it, less that site's energy. A structure counts as rearranged, and not as a site, if an atom of the slab has left its place, or if the adatom lies over 2 Å below where it would touch the slab from above (by covalent radii). In an exchange the adatom takes a surface atom's place, and that atom becomes the adatom. Its barrier also counts from the lowest site.", "energies_eV": {"barrier for hopping, in the easiest direction": {"r²SCAN+rVV10": 1.352, "PBEsol": 1.366, "RPBE": 1.252}, "barrier for exchange with a surface atom": {"r²SCAN+rVV10": 1.017, "PBEsol": 1.138, "RPBE": 0.889}, "adsorption energy": {"r²SCAN+rVV10": -6.047, "PBEsol": -6.997, "RPBE": -5.622}}, "agreement_between_methods": ["The barrier for hopping spans 0.114 eV among these 3 methods, or 9% of their mean size.", "The adsorption energy spans 1.375 eV among these 3 methods, or 22% of their mean size.", "Of the easiest hop and exchange, exchange is lower in r²SCAN+rVV10, PBEsol and RPBE.", "They agree on the sign of each energy that more than one of them gives."], "rates_per_second": {"about": "At 25, 100, 250 and 400 °C, for crossing one copy of that saddle from the site that its barrier counts from, by transition-state theory with no tunnelling or recrossing. Every method takes r²SCAN+rVV10's prefactors, which treat the adatom alone, on a held slab, as a quantum harmonic oscillator. The prefactors haven't been checked against measurements, and an error of 0.1 eV in a barrier changes a rate 49-fold at 25 °C and 5.6-fold at 400 °C.", "hopping, in the easiest direction": {"prefactor": "3.8e12, 3.7e12, 3.7e12, 3.7e12 (from vibrations of 4.2, 4.2 and 7.2 THz at the site, and 5.3 and 6.5 THz across the saddle)", "r²SCAN+rVV10": "5.3e-11, 2.1e-6, 3.5e-1, 2.8e2", "PBEsol": "3.1e-11, 1.3e-6, 2.6e-1, 2.2e2", "RPBE": "2.6e-9, 4.6e-5, 3.2e0, 1.6e3", "fastest_over_slowest": "85, 35, 13, 7.1"}, "exchange with a surface atom": {"prefactor": "3.8e12, 3.7e12, 3.7e12, 3.7e12 (assumed to be that for hopping in the easiest direction, so these rates may be tenfold off or more)", "r²SCAN+rVV10": "2.4e-5, 6.9e-2, 5.9e2, 9.0e4", "PBEsol": "2.2e-7, 1.6e-3, 4.0e1, 1.1e4", "RPBE": "3.5e-3, 3.7e0, 1.0e4, 8.2e5", "fastest_over_slowest": "1.6e4, 2.3e3, 2.5e2, 73"}}, "routes_in_r²SCAN+rVV10": {"barrier for hopping, in the easiest direction": "Routes of this height span the whole plane. On the corrected potential one of them has 1 move, of 2.7 Å, and advances by (0.0, -2.7) Å.", "barrier for exchange with a surface atom": "On the corrected potential the Ir atom that is pushed out ends 3.7 Å from where the adatom was."}, "sites_and_saddles_in_r²SCAN+rVV10": {"lowest site": {"place": "a fourfold hollow", "nearest_neighbours_A": "4 Ir at 2.45", "height_over_the_clean_slab's_outermost_atom_A": 1.59, "most_displaced_atom_of_the_slab": "Ir, by 0.12 Å", "adatom's_Bader_charge_e": 0.89, "adatom's_Hirshfeld_moment_muB": 0.0, "change_in_the_work_function_eV": -0.84, "atoms_around_the_adatom_A": "Mo 0.00 0.00 0.00; Ir 1.38 -1.38 -1.48; Ir 1.38 1.38 -1.48; Ir -1.39 -1.38 -1.48; Ir -1.39 1.38 -1.48; Ir -0.01 0.00 -3.39"}, "saddle of the hop": {"energy_over_the_lowest_site_eV": 1.352, "place": "a bridge", "nearest_neighbours_A": "2 Ir at 2.27", "height_over_the_clean_slab's_outermost_atom_A": 1.77, "most_displaced_atom_of_the_slab": "Ir, by 0.16 Å", "adatom's_Bader_charge_e": 0.81, "adatom's_Hirshfeld_moment_muB": 1.15, "cell's_moment_muB": 0.92, "change_in_the_work_function_eV": -0.79, "adatom's_rough_share_of_the_motion_along_the_path": 0.96, "atoms_around_the_adatom_A": "Mo 0.00 0.00 0.00; Ir -1.50 0.00 -1.70; Ir 1.50 0.00 -1.70; Ir -1.36 -2.70 -1.74; Ir 1.37 -2.70 -1.74; Ir -1.36 2.71 -1.74; Ir 1.37 2.71 -1.74; Ir 0.00 -1.35 -3.56; Ir 0.00 1.35 -3.56"}, "saddle of the exchange": {"energy_over_the_lowest_site_eV": 1.017, "nearest_neighbours_A": "1 Ir at 2.34, 2 Ir at 2.39", "height_over_the_clean_slab's_outermost_atom_A": 1.48, "most_displaced_atom_of_the_slab": "Ir, by 1.35 Å, with its neighbours 1 Mo at 2.34, 2 Ir at 2.44 Å", "adatom's_Bader_charge_e": 0.93, "adatom's_Hirshfeld_moment_muB": 0.0, "change_in_the_work_function_eV": -0.54, "adatom's_rough_share_of_the_motion_along_the_path": 0.12, "atoms_around_the_adatom_A": "Mo 0.00 0.00 0.00; Ir -1.63 -1.63 -0.44; Ir -1.02 1.63 -1.42; Ir 1.63 -1.02 -1.42; Ir 1.71 1.71 -1.46; Ir 0.34 0.34 -3.29; Ir -2.37 0.34 -3.28; Ir 0.34 -2.37 -3.28; Ir -1.00 -3.75 -1.45; Ir -3.75 -0.99 -1.45"}, "end of the exchange": {"nearest_neighbours_A": "1 Ir at 2.41, 2 Ir at 2.68, 2 Ir at 2.69, 1 Ir at 2.70, 1 Ir at 2.72, 2 Ir at 2.79", "height_over_the_clean_slab's_outermost_atom_A": 0.14, "most_displaced_atom_of_the_slab": "Ir, by 2.47 Å, with its neighbours 1 Mo at 2.41, 2 Ir at 2.57, 1 Ir at 2.63 Å", "place": "in the place of the atom that it pushed out", "adatom's_Bader_charge_e": 1.16, "adatom's_Hirshfeld_moment_muB": 0.0, "change_in_the_work_function_eV": -0.41, "atoms_around_the_adatom_A": "Mo 0.00 0.00 0.00; Ir -1.29 -1.29 1.57; Ir -0.01 2.68 -0.14; Ir 2.68 -0.01 -0.14; Ir -1.36 1.32 -1.91; Ir 1.32 -1.36 -1.91; Ir -1.35 -1.35 -1.91; Ir 1.34 1.34 -1.95; Ir -2.79 -0.02 -0.08; Ir -0.02 -2.79 -0.08; Ir 2.69 2.69 -0.14; Ir -2.74 2.69 -0.13; Ir 2.69 -2.74 -0.13; Ir -2.73 -2.73 -0.10; Ir -0.02 -0.02 -3.88"}}, "clean_surface": {"work_function_eV": {"r²SCAN+rVV10": 5.73, "PBEsol": 5.68, "RPBE": 5.4}, "top_layer's_d_band_centre_from_the_Fermi_level_eV": {"r²SCAN+rVV10": {"Ir": -2.19}}}, "free_atom": {"moment_muB": {"r²SCAN+rVV10": 6.0, "PBEsol": 6.0, "RPBE": 6.0}}, "run_times": ["r²SCAN+rVV10 relaxation of a bulk metal in the DFT code (1 atoms): 12 s on 8 vCPUs (AMD EPYC).", "r²SCAN+rVV10 relaxation of a clean slab (80 atoms): 676 s on 16 vCPUs (AMD EPYC).", "search for sites and paths on the learned potential PET-MAD-S v1.6.0 (81 atoms): 322 s on 8 vCPUs (AMD EPYC).", "r²SCAN+rVV10 single points that steer the search in the DFT code, 4 runs (81 atoms): 171 to 695 s each on 16 vCPUs (AMD EPYC, Intel Xeon).", "search for sites and paths on the learned potential PET-OMAD-S v1.0.0, corrected to the DFT points so far, 2 runs (81 atoms): 210 to 260 s each on 8 vCPUs (AMD EPYC).", "r²SCAN+rVV10 points that settle a minimum, and its search for lower states, in the DFT code, 2 runs (81 atoms): 1,359 to 2,997 s each on 16 vCPUs (AMD EPYC, Intel Xeon).", "r²SCAN+rVV10 points that settle a saddle, and its search for lower states, in the DFT code, 2 runs (81 atoms): 1,131 to 1,160 s each on 16 vCPUs (AMD EPYC).", "r²SCAN+rVV10 single point of a clean slab, with the search for lower states, in the DFT code (80 atoms): 773 s on 16 vCPUs (AMD EPYC).", "r²SCAN+rVV10 states of a free atom in the DFT code (1 atoms): 34 s on 8 vCPUs (AMD EPYC).", "r²SCAN+rVV10 single points for the adatom's vibrations in the DFT code, 2 runs (81 atoms): 309 to 1,756 s each on 16 vCPUs (AMD EPYC, Intel Xeon).", "PBEsol relaxation of a bulk metal in the DFT code (1 atoms): 8 s on 8 vCPUs (AMD EPYC).", "PBEsol relaxation of a clean slab, 2 runs (80 atoms): 42 to 250 s each on 16 vCPUs (AMD EPYC).", "PBEsol single point of a clean slab, with the search for lower states, in the DFT code (80 atoms): 277 s on 16 vCPUs (AMD EPYC).", "PBEsol states of a free atom in the DFT code (1 atoms): 10 s on 8 vCPUs (AMD EPYC).", "PBEsol points that settle a minimum, and its search for lower states, in the DFT code (81 atoms): 523 s on 16 vCPUs (AMD EPYC).", "PBEsol points that settle a saddle, and its search for lower states, in the DFT code, 2 runs (81 atoms): 461 to 611 s each on 16 vCPUs (AMD EPYC, Intel Xeon).", "RPBE relaxation of a bulk metal in the DFT code (1 atoms): 9 s on 8 vCPUs (AMD EPYC).", "RPBE relaxation of a clean slab, 2 runs (80 atoms): 30 to 284 s each on 16 vCPUs (AMD EPYC).", "RPBE single point of a clean slab, with the search for lower states, in the DFT code (80 atoms): 300 s on 16 vCPUs (AMD EPYC).", "RPBE states of a free atom in the DFT code (1 atoms): 9 s on 8 vCPUs (AMD EPYC).", "RPBE points that settle a minimum, and its search for lower states, in the DFT code (81 atoms): 478 s on 16 vCPUs (AMD EPYC).", "RPBE points that settle a saddle, and its search for lower states, in the DFT code, 2 runs (81 atoms): 463 to 764 s each on 16 vCPUs (AMD EPYC)."]}